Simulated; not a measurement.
{"formula": "CsAuF3", "space_group": "C2/m", "property": "refractive index and optical absorption", "method": {"name": "r²SCAN by independent particles, moved to HSE06's gap, without excitons, local fields, phonons or spin–orbit coupling", "program": "dft", "known_error": "In our tests on 54 crystals with direct gaps over 1.2 eV, it missed the refractive index measured below the gap by 3% on average, while Abbe numbers were about a quarter too high, and absorption near the edge was often only half the measured."}, "notes": ["If p, d or f levels of Au form a band edge, spin–orbit coupling mixes them, which can shrink the spread between polarisations.", "Coordinates of k are in the reciprocal axes of the conventional cell.", "The remaining notes are on the crystal's structure and ground state.", "In our tests on compounds of Rh, Ir, Pd, Pt or Au with oxygen or a halogen, the gap in r²SCAN was typically 30 to 50% narrower than HSE06's, which may itself be too wide.", "With spin–orbit coupling a gap in r²SCAN is usually too narrow, so it needn't be nearer the real one than the gap without."], "caution": "Some of these results are doubtful; see the notes after them.", "structure": {"cell": {"a": 11.43, "b": 6.388, "c": 7.028, "beta": 125.58}, "sites": [["Cs", "4i", 0.253, 0, 0.7624], ["Au", "2a", 0, 0, 0], ["Au", "2d", 0, 0.5, 0.5], ["F", "4i", 0.2105, 0, 0.146], ["F", "8j", 0.0204, 0.2841, 0.3236]], "relaxed_in": "r²SCAN", "starting_structure": "a calculated one from the Open Quantum Materials Database"}, "values": {"refractive_index_at_long_wavelengths": 1.94, "electronic_permittivity": 3.81, "refractive_index_at_589_nm": 2.95, "refractive_index_at_589_nm_by_polarisation": {"perpendicular to the bc plane": 1.65, "along b": 3.11, "along c": 4.08}, "birefringence_at_long_wavelengths": 0.506, "birefringence_at_589_nm": 2.433, "abbe_number": null, "onset_of_direct_absorption_at_1_per_μm_eV": 2.09, "onset_above_band_gap_eV": 0.01, "onset_of_direct_absorption_at_10_per_μm_eV": 2.15, "direct_absorption_at_589_nm_per_μm": 3.1, "efficiency_of_an_ideal_solar_cell_0.5_μm_thick_by_direct_absorption_percent": 20.4}, "ground_state": {"method": "r²SCAN", "program": "dft", "energy_above_hull_meV_per_atom": 39, "magnetic_order": "none"}, "notes_on_the_results": {"notes": ["Every transition is moved up by 0.78 eV, which makes the least direct gap 2.09 eV, as in HSE06. That is also its band gap, to within 0.02 eV.", "The transition across r²SCAN's least direct gap, at a point near k = (0, 0.47, 0), is allowed: its Kane energy 2|p|²/m is 1.18 eV, as a mean over polarisations.", "Some polarisation reaches 1 per μm at 2.09 eV, and each has done so by 4.08 eV. But they don't all reach it at once until 4.56 eV.", "Up to 9 eV, the mean ε₂, smoothed by 0.1 eV, has peaks of 7.3 at 2.4 eV, 1.9 at 3.3 eV, 5.4 at 7.2 eV and 1.3 at 8.7 eV.", "Light of 589 nm lies above the direct gap, so the index there is the real part of a complex one, which we haven't tested and which can change fast with the wavelength. The mean index doesn't rise from 656 nm to 486, where it is 2.35 and 1.81, so it has no Abbe number.", "The mean indices, the absorption, its onsets and the efficiency are from n and k averaged over the three principal polarisations, whose permittivities are the eigenvalues of the complex tensor. The electronic permittivity is the mean of those eigenvalues in the static limit, and so needn't be the mean index squared. At 589 nm the three polarisations have indices of 1.65, 3.11 and 4.08, and coefficients 4πk/λ of under 0.01, 0.01 and 9.3 per μm. The onsets that are given for single polarisations are for linear ones, which needn't be these. Where the polarisations differ much, a real film or powder can be far from their mean, depending on its grains' size and orientation.", "Sunlight (AM1.5G) offers 12.9 mA/cm² above the band gap of 2.08 eV, of which a film 500 nm thick on a mirror, with no reflection at its front, absorbs 12.4. With only the radiative loss of a perfect absorber with that gap, a film's efficiency would be 20.4%.", "Spin–orbit coupling, which is left out, narrows the least direct gap by 0.09 eV, and may move the onsets by as much.", "The onsets share the error of HSE06's gap. In our one test on a compound with trivalent Cu, Ag or Au, the mixed-valent AgO, HSE06's gap was a few tenths of an eV narrower than the measured one. But that measurement is probably of its wider, direct gap, so the test may show no error. HSE06 often overstates other metals' gaps between d levels."]}, "run_times": {"this_property": ["HSE06 single point with band energies (10 atoms, 75 k-points, bands at 10 k-points): 46 s on 16 vCPUs (Intel Xeon).", "r²SCAN single point with independent-particle optics (10 atoms, 75 k-points, 90 bands, k·p interpolation between the k-points): 56 s on 4 vCPUs (Intel Xeon).", "r²SCAN single point with independent-particle optics (10 atoms, 75 k-points, 1 k-point for the optics, 15 empty bands): 17 s on 4 vCPUs (Intel Xeon).", "Together these used 17 vCPU-minutes."]}}